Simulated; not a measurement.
{"formula": "Sr2SeS", "space_group": "R3m", "property": "Bader charges", "method": {"name": "r²SCAN+rVV10, with Bader's analysis of the density", "program": "our DFT code", "known_error": "In our tests on over 100 crystals, our DFT code's and VASP's mean charges of an element differed by 0.01 e in the median, and by about 0.3 e at most, in perchlorates, where our DFT code's match a calculation with all the electrons."}, "notes": ["A Bader charge is not an oxidation state: in a salt it's usually smaller, and in an alloy it also counts how the atoms share the space.", "Our own script averages the atoms' charges, and gives any maximum of the density on a bond between two like atoms of a non-metal or metalloid to those atoms.", "The remaining notes are on the crystal's structure and ground state.", "The gap in r²SCAN+rVV10 is typically 20 to 30% too narrow, by our tests."], "caution": "The crystal's structure or ground state is in some doubt; see the notes after the results.", "structure": {"cell": {"a": 4.248, "c": 22.243}, "sites": [["Sr", "3a", 0, 0, 0], ["Sr", "3a", 0, 0, 0.1742], ["Se", "3a", 0, 0, 0.4191], ["S", "3a", 0, 0, 0.5884]], "relaxed_in": "r²SCAN+rVV10", "starting_structure": "a calculated one from the Alexandria database"}, "values": {"mean_charges_e": {"Sr": 1.5, "Se": -1.48, "S": -1.53}, "mean_basin_volumes_Å3": {"Sr": 19.7, "Se": 40.3, "S": 36.2}}, "ground_state": {"method": "r²SCAN+rVV10", "program": "our DFT code", "energy_above_hull_meV_per_atom": 101, "magnetic_order": "none"}, "notes_on_the_results": {"notes": ["The remaining notes are on the crystal's structure and ground state.", "Another structure of this formula, one from the Materials Project in space group R-3m, lies 95 meV per atom below the crystal."]}, "run_times": {"this_property": ["Our DFT code, r²SCAN+rVV10 single point with Bader charges (4 atoms, 392 k-points): 13 s on 4 vCPUs (Intel Xeon)."]}}